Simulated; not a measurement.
{"formula": "CaBiIrO6", "space_group": "P-31c", "property": "a calculation that gave no result", "of": {"calculation": "the electrons' response", "settings": {"functional": "hse06"}}, "method": {"name": "the electrons' response in HSE06, for the crystal as relaxed in r²SCAN", "program": "dft"}, "notes": ["The remaining notes are on the crystal's structure and ground state.", "Without a U, r²SCAN can turn an insulating oxide or halide with moments into a metal.", "The magnetic orders were compared without spin–orbit coupling, which is strong on Ir, and can change which is lowest.", "r²SCAN can give a metal moments that are too large, or that the real one lacks, and can choose the wrong order."], "caution": "The crystal's structure or ground state is in some doubt; see the notes after the results.", "structure": {"cell": {"a": 5.536, "c": 8.996}, "sites": [["Ca", "2c", "1/3", "2/3", 0.25], ["Bi", "2b", 0, 0, 0], ["Ir", "2d", "2/3", "1/3", 0.25], ["O", "12i", 0.0494, 0.3801, 0.6293]], "relaxed_in": "r²SCAN", "starting_structure": "a calculated one from the Alexandria database"}, "ground_state": {"method": "r²SCAN", "program": "dft", "energy_above_hull_meV_per_atom": 101, "magnetic_order": "antiferromagnetic"}, "notes_on_the_results": {"notes": ["It was stopped before it finished.", "The remaining notes are on the crystal's structure and ground state.", "In its magnetic order, a distortion shifts atoms by up to 0.01 Å, which is averaged out in the structure that is given."]}, "run_times": {"this_calculation": ["HSE06 single point (36 atoms, 16 k-points, spin-polarised): 1.9 min on 16 vCPUs (Intel Xeon).", "HSE06 DFPT permittivity and Born charges with their ground state, unfinished (36 atoms, 16 k-points, spin-polarised): 10 h on 32 vCPUs (Intel Xeon).", "Together these used 321 vCPU-hours."]}}